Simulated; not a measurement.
{"formula": "Ba8FeNb6O24", "space_group": "C2/m", "property": "dielectric response", "method": {"name": "r²SCAN+U (U = 2.5 eV on Fe) finite displacements for the vibrations and the Born charges, by forces and Berry phases, and HSE06 perturbation theory for the electronic permittivity, at 0 K, in its magnetic order and averaged over that order's domains", "program": "dft", "known_error": "In our tests of this method on magnetic insulators in which HSE06 gave a value, most of them with a U, the electronic permittivity was typically 5% from the measured one (12 crystals, whose mean errors reached 10%), and the static one typically 7% (15, many measured at room temperature, whose mean errors reached 21%)."}, "notes": ["The indices and the reflectance, at normal incidence, hold well below the gap and above the vibrations, and the polarisability is by Clausius and Mossotti's relation. A single permittivity is a mean over directions, and the single index and the reflectance follow from the mean electronic permittivity. The principal indices are listed lowest first, and the birefringence is their spread.", "Tensors have x along a and y in the plane of a and b, and a Born tensor is that of the atom at its site's listed position, with a row for each direction of the field. An element's sites are numbered in the structure's order.", "The listed frequencies are harmonic, at Γ and transverse, with each degenerate set given once, and a negative one is imaginary. Stability away from Γ wasn't calculated.", "The remaining notes are on the crystal's structure and ground state.", "In our tests on oxides, the gap in r²SCAN with a U missed measured ones by 0.5 eV on average, and was about as often too wide as too narrow.", "r²SCAN+U can choose the wrong magnetic order, or give one to a crystal that really has none.", "With a U, an order of the d orbitals can distort a crystal far more than it really does."], "caution": "Some of these results are doubtful; see the notes after them.", "values": {"static_permittivity": null, "electronic_permittivity": 4.5, "ionic_permittivity": null, "refractive_index": 2.12, "principal_refractive_indices": [2.065, 2.144, 2.152], "birefringence": 0.088, "reflectance_below_the_gap": 0.129, "electronic_polarisability_Å3_per_formula_unit": 71.1, "static_permittivity_tensor": null, "electronic_permittivity_tensor": [[4.63, 0, -0.01], [0, 4.6, 0], [-0.01, 0, 4.26]], "born_charges_e": [{"site": "Ba1", "mean": 2.68, "tensor": [[2.97, 0, 0.01], [0, 2.96, 0], [0.01, 0, 2.1]]}, {"site": "Ba2", "mean": 2.69, "tensor": [[2.69, 0, 0], [0, 2.63, 0], [0.01, 0, 2.75]]}, {"site": "Ba3", "mean": 3.19, "tensor": [[2.9, 0, -0.01], [0, 2.9, 0], [0, 0, 3.76]]}, {"site": "Ba4", "mean": 2.79, "tensor": [[2.91, 0, 0.01], [0, 2.91, 0], [0, 0, 2.54]]}, {"site": "Fe", "mean": 2.66, "tensor": [[2.58, 0, 0.28], [0, 2.87, 0], [0.24, 0, 2.54]]}, {"site": "Nb1", "mean": 5.89, "tensor": [[6.32, 0, -0.03], [0, 6.3, 0], [-0.03, 0, 5.04]]}, {"site": "Nb2", "mean": 7.28, "tensor": [[7.71, 0, -0.05], [0, 7.72, 0], [-0.05, 0, 6.41]]}, {"site": "Nb3", "mean": 6.79, "tensor": [[7.21, 0, 0.1], [0, 7.17, 0], [0.1, 0, 5.97]]}, {"site": "O1", "mean": -2.47, "tensor": [[-3.44, 0, 0.73], [0, -1.67, 0], [0.86, 0, -2.29]]}, {"site": "O2", "mean": -2.86, "tensor": [[-4.16, 0, 1.54], [0, -1.82, 0], [1.44, 0, -2.61]]}, {"site": "O3", "mean": -2.51, "tensor": [[-3.38, 0, 0.95], [0, -1.96, 0], [0.8, 0, -2.21]]}, {"site": "O4", "mean": -3.01, "tensor": [[-4.35, 0, 1.75], [0, -1.92, 0], [1.51, 0, -2.76]]}, {"site": "O5", "mean": -2.46, "tensor": [[-2.1, -0.76, -0.35], [-0.76, -2.99, -0.63], [-0.42, -0.75, -2.28]]}, {"site": "O6", "mean": -2.58, "tensor": [[-2.33, -0.71, -0.57], [-0.65, -3.02, -0.82], [-0.51, -0.76, -2.38]]}, {"site": "O7", "mean": -2.84, "tensor": [[-2.38, -0.99, -0.75], [-1.0, -3.56, -1.32], [-0.7, -1.23, -2.58]]}, {"site": "O8", "mean": -3.01, "tensor": [[-2.52, 1.05, -0.89], [1.07, -3.76, 1.55], [-0.76, 1.31, -2.75]]}], "infrared_active_frequencies_cm-1": [53, 53, 89, 89, 91, 106, 108, 110, 110, 118, 126, 128, 135, 139, 140, 150, 151, 157, 159, 166, 168, 191, 200, 221, 223, 233, 235, 237, 237, 262, 263, 266, 274, 304, 305, 313, 333, 334, 371, 371, 407, 408, 413, 422, 439, 481, 482, 540, 545, 550, 591, 593, 691, 692, 756, 781, 851], "permittivity_that_each_adds": null, "other_optical_frequencies_cm-1": [-223, 48, 61, 82, 85, 88, 91, 98, 105, 106, 106, 113, 114, 115, 125, 130, 131, 138, 138, 150, 152, 161, 168, 184, 194, 204, 211, 229, 239, 242, 261, 272, 275, 288, 303, 315, 327, 344, 377, 381, 406, 409, 410, 414, 422, 437, 478, 486, 539, 544, 561, 682, 683, 694, 764, 789, 848], "highest_polar_longitudinal_frequency_cm-1": 855}, "structure": {"cell": {"a": 10.062, "b": 5.812, "c": 18.932, "beta": 90.28}, "sites": [["Ba", "4i", 0.0029, 0, 0.8138], ["Ba", "4i", 0.3301, 0, 0.0619], ["Ba", "4i", 0.3329, 0, 0.456], ["Ba", "4i", 0.3351, 0, 0.6821], ["Fe", "2a", 0, 0, 0], ["Nb", "4i", 0.001, 0, 0.6145], ["Nb", "4i", 0.3311, 0, 0.2539], ["Nb", "4i", 0.3362, 0, 0.878], ["O", "4i", 0.1643, 0, 0.5707], ["O", "4i", 0.1669, 0, 0.3075], ["O", "4i", 0.1771, 0, 0.9333], ["O", "4i", 0.4943, 0, 0.1874], ["O", "8j", 0.0809, 0.2453, 0.4294], ["O", "8j", 0.0828, 0.2601, 0.066], ["O", "8j", 0.0869, 0.2539, 0.6925], ["O", "8j", 0.2467, 0.2482, 0.1875]], "relaxed_in": "r²SCAN+U (U = 2.5 eV on Fe)", "starting_structure": "a calculated one from the Open Quantum Materials Database"}, "ground_state": {"method": "r²SCAN+U", "program": "dft", "energy_above_hull_meV_per_atom": 0, "magnetic_order": "antiferromagnetic"}, "notes_on_the_results": {"notes": ["Those differ slightly, which adds to the error of any difference between the runs, and can by itself fail a check.", "Perturbation theory here doesn't take r²SCAN with spin, so the electronic permittivity is HSE06's, on the same structure. The field's k-mesh was a little too coarse. So HSE06's response is corrected by half of the change that PBEsol+U shows from that mesh to a converged one, since HSE06's electronic permittivity changed by about that share in our tests. Uncorrected, the mean electronic permittivity is 4.49.", "The static permittivity is too unsure to count as a result. A vibration at Γ is imaginary, at 223i cm⁻¹, so in r²SCAN+U the crystal would distort, unless zero-point motion or heat holds it. The ions' response holds only at a minimum. Moving the atoms along the vibration at 223i cm⁻¹ would lower the space group to P-1. As calculated, the static permittivity would be 65.1 along b, and from 24.3 to 62.6 in the plane of a and c, with a mean of 50.7.", "The lowest optical vibration's kinetic energy is 98% O, and the highest one's 95% O.", "By site, the lowest vibration's kinetic energy is 55% O6 and 25% O8.", "The structure's symmetry forbids piezoelectricity.", "A comparison in PBEsol, with a U of 3.5 eV on Fe, on the crystal relaxed again, gave no result. One of its runs stopped before its end. That relaxation, and any run in PBEsol with phonons or Berry phases, count in this record's times, but not in its values.", "The remaining notes are on the crystal's structure and ground state.", "The crystal's structure is within 0.1 Å of space group P-3m1.", "The crystal's relaxation began in space group P-3m1 with 39 atoms in the primitive cell, and didn't keep that symmetry."]}, "run_times": {"this_property": ["r²SCAN+U finite-difference Γ-point phonons with their ground state (78 atoms, 18 k-points, spin-polarised): 11 h on 16 vCPUs (Intel Xeon).", "r²SCAN+U single point with Berry-phase polarisation, 118 runs (78 atoms, 30 k-points, spin-polarised): 1.9 to 14 min each on 16 vCPUs, summing to 11 h.", "HSE06 single point (78 atoms, 6 k-points, spin-polarised): 2.3 h on 16 vCPUs (AMD EPYC).", "HSE06 DFPT permittivity and Born charges with their ground state (78 atoms, 6 k-points, spin-polarised): 8.9 h on 32 vCPUs (AMD EPYC).", "PBEsol+U single point, 3 runs (78 atoms, spin-polarised): from 24 s (8 k-points) to 57 s (32 k-points) on 16 vCPUs (AMD EPYC), summing to 1.8 min.", "PBEsol+U search for the lowest filling of the orbitals (78 atoms, 4 k-points, spin-polarised, light settings): 2.1 min on 16 vCPUs (AMD EPYC).", "PBEsol+U single point with band energies, 5 runs (78 atoms, spin-polarised): from 1.9 min (42 k-points, bands at 45 k-points) to 4.5 min (32 k-points, bands at 48 k-points) on 16 vCPUs, summing to 17 min.", "PBEsol+U DFPT permittivity and Born charges with their ground state (78 atoms, 6 k-points, spin-polarised): 43 min on 16 vCPUs (Intel Xeon).", "PBEsol+U DFPT permittivity and Born charges with their ground state (78 atoms, 18 k-points, further k-points of its own for the field's response, spin-polarised): 36 min on 16 vCPUs (Intel Xeon).", "PBEsol+U relaxation, 2 runs (78 atoms, spin-polarised): 2.2 min (42 k-points, 2 steps) and 4.1 min (8 k-points, 22 steps) on 16 vCPUs (AMD EPYC).", "PBEsol+U DFPT Γ-point phonons, permittivity and Born charges with their ground state, unfinished (78 atoms, 18 k-points, spin-polarised): 13 h on 32 vCPUs (Intel Xeon).", "Together these used 1114 vCPU-hours."]}}